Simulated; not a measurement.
{"formula": "Li2CdNiF6", "space_group": "R3", "property": "relaxed structure and formation energy", "method": {"name": "r²SCAN+U (U = 2.4 eV on Ni)", "program": "dft", "known_error": "On oxides and halides with a U in our tests, it missed measured formation enthalpies by 0.03 eV per atom and volumes by 1% on average. Its competing phases and elements may have used any of our builds. Put on one zero, their energies agreed within 0.13 meV per atom in nine of ten, but about one magnetic run in fifty ended in another state."}, "notes": ["A learned potential took the relaxation's first steps, and DFT finished it. No distortion of lower symmetry was looked for, except any that an order of spins or orbitals brings, so the crystal may be unstable against one.", "The hull is built from a list of measured and predicted phases of these elements, in the same method. Most of those were relaxed by a learned potential and then loosely by DFT, which in a few left the potential's cell as it was.", "The energies of the metals with a U, and of O₂, F₂ and Cl₂, each have a shift that is fitted to measured formation enthalpies.", "In our tests on fluorides of Cr and Co, the method favoured the metal's higher valence by about 0.2 eV per metal atom, which bears on the energy above the hull.", "A label such as Li1 counts that element's sites, in the structure's order.", "The formation energy is relative to bcc Li, hcp Cd, Ni's fitted energy and F₂'s fitted energy.", "Our list of phases has no other structure of this formula, so none was compared.", "In our tests on five chlorides and bromides, the gap in r²SCAN with a U was up to 1.5 eV too narrow. We have tested no fluoride, whose gap may be several eV too narrow.", "r²SCAN+U can choose the wrong magnetic order, or give one to a crystal that really has none."], "caution": "Some of these results are doubtful; see the notes after them.", "structure": {"cell": {"a": 5.194, "c": 14.133}, "sites": [["Li", "3a", 0, 0, 0], ["Li", "3a", 0, 0, 0.4888], ["Cd", "3a", 0, 0, 0.2086], ["Ni", "3a", 0, 0, 0.6974], ["F", "9b", 0.0088, 0.3447, 0.7657], ["F", "9b", 0.0194, 0.6279, 0.2721]], "relaxed_in": "r²SCAN+U (U = 2.4 eV on Ni)", "before_relaxation": {"source": "a calculated one from the Alexandria database", "space_group": "R3", "cell": {"a": 5.284, "c": 14.414}, "sites": [["Li", "3a", 0, 0, 0], ["Li", "3a", 0, 0, 0.4891], ["Cd", "3a", 0, 0, 0.2076], ["Ni", "3a", 0, 0, 0.6976], ["F", "9b", 0.0105, 0.3418, 0.7662], ["F", "9b", 0.0226, 0.6334, 0.2734]]}}, "values": {"formation_energy_eV_per_atom": -2.681, "energy_above_hull_meV_per_atom": 37, "band_gap_eV": 4.55, "gap_is_direct": false, "least_direct_gap_eV": 4.61, "density_g_per_cm3": 4.51, "volume_Å3_per_atom": 11.01, "magnetic_order": "ferromagnetic", "kind_of_order_is_decided_in_this_method": false, "net_moment_μB_per_formula_unit": 2.0, "dimensions_of_bonding": 3, "is_polar": true, "nearest_neighbours_Å": {"Li–F": 1.91, "Ni–F": 2.01, "Cd–F": 2.18}, "neighbours": {"Li1": "6 F (3 at 1.91 and 3 at 2.19 Å) [LiF₆ octahedron, uneven bonds, angles 82 to 101°]", "Li2": "6 F (3 at 1.92 and 3 at 2.26 Å) [LiF₆ octahedron, uneven bonds, angles 72 to 104°]", "Cd": "6 F (3 at 2.18 and 3 at 2.28 Å) [CdF₆ octahedron, angles 79 to 104°]", "Ni": "6 F at 2.01 Å [NiF₆ octahedron, angles 83 to 99°]", "F1": "2 Li at 1.92 and 2.19 Å, 1 Ni at 2.01 Å and 1 Cd at 2.28 Å", "F2": "2 Li at 1.91 and 2.26 Å, 1 Ni at 2.01 Å and 1 Cd at 2.18 Å"}, "shortest_distances_of_other_pairs_Å": {"Li–Ni": 2.95, "Li–Cd": 2.95, "Cd–Ni": 3.72, "Li–Li": 3.72}, "lowest_mixture_of_other_formulas": [{"formula": "LiF", "space_group": "Fm-3m", "share_of_atoms": 0.4, "formation_energy_eV_per_atom": -3.182, "structure_is_from": "the Materials Project"}, {"formula": "CdF2", "space_group": "Fm-3m", "share_of_atoms": 0.3, "formation_energy_eV_per_atom": -2.509, "structure_is_from": "the Materials Project"}, {"formula": "NiF2", "space_group": "P4_2/mnm", "share_of_atoms": 0.3, "formation_energy_eV_per_atom": -2.309, "structure_is_from": "the Materials Project"}], "energy_above_that_mixture_meV_per_atom": 37}, "notes_on_the_results": {"notes": ["Another state ties with parallel spins, which are shown by convention.", "The lowest orders that were compared lie within 1 meV per magnetic atom of each other, so in this method the crystal would order only below about 10 K, if at all, unless other pairs of spins couple more strongly.", "Through its 6 F, Li1 shares a face with 1 Cd, edges with 3 Ni, and corners with 6 Li (Li–F–Li 130 to 140°) and 3 Cd. Through its 6 F, Li2 shares a face with 1 Ni, edges with 3 Cd, and corners with 6 Li (Li–F–Li 130 to 140°) and 3 Ni. Through its 6 F, Cd shares a face with 1 Li, edges with 3 Li, and corners with 3 Li and 6 Ni. Through its 6 F, Ni shares a face with 1 Li, edges with 3 Li, and corners with 3 Li and 6 Cd.", "The magnetic order is undecided, since the lowest states are too close to rank with confidence.", "The gap depends on the order: in r²SCAN+U and on the same k-points, another state, with opposed spins and no net moment, has a gap that is 0.06 eV wider.", "Occupations of the d shells' natural orbitals, out of 1 for each spin, with U = 2.4 eV on Ni: Ni, majority 1.00 × 5 and minority 1.00 × 3, 0.10 × 2.", "The band gap runs from the top of the valence bands at a point near k = (0.42, −0.25, 0.67) in the minority spin to the bottom of the conduction bands at Γ in the other. The least direct gap within one spin lies at Γ. Here k is in the reciprocal axes of the conventional cell."]}, "run_times": {"relaxation_and_ground_state": ["The learned potential PET-OMat, first guess at the structure, which DFT may not use (10 atoms): 9 s on 4 vCPUs (AMD EPYC).", "r²SCAN+U single point, 7 runs: from 7 s (10 atoms, 4×4×4 k-mesh, light settings) to 31 s (10 atoms, 7×7×7 k-mesh, spin-polarised) on 4 vCPUs (Intel Xeon), summing to 1.9 min.", "r²SCAN+U single point, 2 runs (spin-polarised): 15 s (10 atoms, 392 k-points) and 30 s (20 atoms, 196 k-points) on 16 vCPUs (Intel Xeon).", "r²SCAN+U relaxation (10 atoms, 98 k-points, spin-polarised, 6 steps): 8 s on 16 vCPUs (Intel Xeon).", "r²SCAN+U single point with band energies, 2 runs (10 atoms, 392 k-points, spin-polarised): 10 s (bands at 18 k-points) and 13 s (bands at 91 k-points) on 16 vCPUs.", "Together these used 29 vCPU-minutes."]}}